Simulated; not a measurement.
{"material": "amorphous As₃₈Ge₂₉Se₃₃", "family": "selector and phase-change alloys", "design": {"base": "Ge", "second": "As", "second_percent": 38, "third": "Se", "third_percent": 33, "fourth": null, "fourth_percent": 0}, "nominal_atomic_percent": {"As": 38.0, "Ge": 29.0, "Se": 33.0}, "method": "One cell of this glass, which learned potentials quenched from the melt and DFT then relaxed. One cell's values scatter about the glass's. The melts were cooled under a load, which was chosen to bring six trial glasses near their measured densities. So fast a quench leaves more disorder than a real glass has, and the composition may really crystallise or unmix. VASP then calculated the cells in r²SCAN+rVV10 at one k-point, without spin. A cell counts as relaxed if no force is over 0.15 eV/Å. A learned potential proposes how the ions follow a strain or a field, and directions in which it slides are pinned. That can leave one cell's modulus a fifth too high. The moduli are Voigt's averages, an upper bound. Neighbours are counted within 0.4 Å of the sum of their covalent radii but not across four-membered rings, and their means are over the atoms. The mean bond length averages each kind of bond's median. The formation energy is from the elements' crystals and molecules, whose runs had their own cutoff and k-meshes, with no correction. The electrons' responses are plain r²SCAN's. The spectrum is of independent electrons on a finer mesh, with the empty bands raised by HSE06's shift. Tauc's line is fitted where α is 100,000 to 400,000 per cm. The index is at 1550 nm, from that spectrum alone. The index leaves out the defects' absorption, below the Tauc gap or under 0.25 eV in r²SCAN. A nearly gapless cell's index can be a fifth from the others'.", "check_against_measurements": {"summary": "Against measurements on chalcogenide films and glasses, this method's mean error, and its root-mean-square error in a change, were: density 3% low and 4% (32 cases, and 1 with no value); Young's modulus 14% low and 20% (32 cases); index 7% high and 11% (18 cases); dielectric constant κ 4% high and 24% (8 cases, and 2 with no value); Tauc gap 22% low and 29% (27 cases). Over amorphous materials of all sorts, they were 1% high and 2% for 50 bond lengths, and 1% high and 13% for 53 coordination numbers. Between like materials the Tauc gap did no better than predicting no change. There were too few cases to judge dielectric constant κ. No formation energy or thermal conductivity was compared.", "properties": {"density": {"bar": "met", "least_change_taken_as_resolved": "10%"}, "Young's modulus": {"bar": "missed, with an error in a change of 20%, against a bar of 13% and 44% for predicting no change", "least_change_taken_as_resolved": "22%"}, "refractive index": {"bar": "missed, with an error in a change of 11%, against a bar of 3.5% and 22% for predicting no change", "least_change_taken_as_resolved": "13%"}, "mean bond length": {"bar": "missed, with an error in a change of 2.7% among films, against a bar of 2% and 22% for predicting no change", "least_change_taken_as_resolved": "4%"}, "mean coordination number": {"bar": "missed, with an error in a change of 13% (15% among films), against a bar of 10% and 69% for predicting no change", "least_change_taken_as_resolved": "17%"}}, "failed": {"Tauc gap, between like materials": "an error in a change of 29%, against a bar of 9% and 24% for predicting no change"}}, "atoms_in_the_cell": {"As": 38, "Ge": 29, "Se": 33}, "density_g_per_cm3": 4.737, "youngs_modulus_gpa": 32.511, "mean_coordination": 2.98, "mean_bond_length_angstrom": 2.457, "formation_energy_ev_per_atom": -0.039, "bulk_modulus_gpa": 23.732, "shear_modulus_gpa": 12.783, "failures": [], "structure_from_the_learned_potential": {"cubic_cell_side_angstrom": 13.833, "positions_angstrom": {"As": [[2.137, 6.671, 9.736], [0.158, 4.224, 8.004], [12.107, 2.55, 13.829], [2.589, 0.315, 9.625], [4.256, 4.45, 8.014], [10.243, 13.253, 0.966], [9.94, 10.965, 2.02], [5.569, 2.157, 2.025], [6.997, 0.724, 0.634], [8.154, 11.958, 11.695], [4.379, 7.49, 12.886], [13.246, 2.383, 9.487], [8.238, 3.884, 8.285], [1.411, 12.818, 11.35], [1.29, 2.842, 11.149], [4.79, 8.109, 7.39], [6.272, 4.978, 9.367], [13.234, 12.552, 9.852], [3.33, 13.003, 2.902], [3.665, 9.596, 1.732], [2.921, 4.065, 3.203], [0.477, 0.922, 12.504], [10.011, 5.533, 9.218], [7.327, 5.84, 1.197], [6.63, 4.631, 4.562], [7.551, 3.696, 2.474], [2.312, 8.098, 0.245], [7.159, 8.289, 10.65], [7.658, 2.924, 5.999], [0.389, 0.429, 8.308], [3.571, 11.845, 0.741], [2.051, 3.488, 0.896], [11.47, 0.147, 10.932], [1.567, 1.116, 0.959], [13.185, 1.442, 2.029], [1.755, 6.723, 6.225], [4.189, 6.094, 6.132], [12.709, 13.045, 1.061]], "Ge": [[7.339, 0.568, 4.288], [5.94, 9.678, 5.688], [10.435, 12.382, 12.515], [4.966, 5.766, 0.697], [9.86, 11.855, 4.364], [11.545, 6.025, 4.525], [3.436, 8.799, 9.452], [6.223, 0.682, 12.075], [6.765, 7.241, 8.505], [0.176, 4.004, 13.007], [3.66, 12.241, 8.495], [4.669, 12.938, 6.297], [8.213, 11.021, 6.238], [11.732, 5.09, 7.453], [9.92, 5.34, 12.866], [8.133, 1.582, 9.342], [5.425, 2.543, 7.045], [5.992, 12.377, 0.958], [12.288, 11.18, 2.651], [8.836, 10.013, 10.328], [1.09, 4.987, 4.57], [10.863, 8.995, 11.403], [4.431, 3.415, 0.234], [4.652, 11.425, 4.329], [0.442, 7.56, 11.265], [5.116, 9.806, 11.087], [7.992, 6.718, 4.788], [10.072, 0.006, 8.894], [1.634, 9.803, 3.144]], "Se": [[12.131, 11.399, 5.01], [3.892, 1.294, 5.73], [6.783, 11.98, 3.253], [13.29, 5.595, 2.985], [10.988, 4.264, 10.999], [5.772, 1.26, 9.059], [9.863, 7.199, 3.371], [3.489, 5.746, 11.471], [7.588, 4.805, 12.889], [12.059, 10.618, 12.632], [7.134, 13.227, 6.575], [4.561, 2.529, 11.952], [1.316, 12.125, 3.779], [10.824, 4.348, 1.014], [7.258, 10.725, 13.561], [6.5, 8.286, 3.82], [8.656, 7.416, 6.997], [5.719, 11.417, 9.294], [12.403, 8.034, 9.85], [8.371, 1.883, 11.632], [3.713, 6.26, 2.677], [13.474, 9.189, 2.047], [13.452, 6.284, 13.141], [12.244, 7.22, 6.45], [9.687, 11.221, 8.347], [10.765, 4.025, 5.533], [10.137, 7.683, 13.276], [9.726, 0.401, 4.145], [0.552, 3.093, 5.93], [1.884, 8.977, 5.394], [1.445, 9.485, 12.296], [2.019, 10.469, 8.504], [11.33, 0.799, 7.207]]}}, "structure_relaxed_by_dft": {"cubic_cell_side_angstrom": 13.838, "positions_angstrom": {"As": [[2.146, 6.678, 9.754], [0.127, 4.267, 8.079], [12.082, 2.602, 13.743], [2.65, 0.304, 9.796], [4.202, 4.416, 8.012], [10.239, 13.239, 0.974], [9.945, 10.966, 2.062], [5.594, 2.149, 2.021], [6.998, 0.705, 0.607], [8.139, 11.923, 11.718], [4.509, 7.541, 12.91], [13.279, 2.388, 9.564], [8.19, 3.922, 8.282], [1.386, 12.792, 11.419], [1.339, 2.881, 11.176], [4.756, 8.12, 7.351], [6.186, 4.949, 9.381], [13.198, 12.579, 9.91], [3.333, 13.058, 2.865], [3.657, 9.615, 1.754], [2.892, 4.012, 3.218], [0.477, 0.954, 12.527], [9.915, 5.574, 9.149], [7.394, 5.778, 1.198], [6.645, 4.588, 4.501], [7.611, 3.603, 2.426], [2.392, 8.079, 0.24], [7.151, 8.287, 10.625], [7.664, 2.911, 5.996], [0.452, 0.448, 8.414], [3.568, 11.864, 0.719], [2.052, 3.525, 0.898], [11.43, 0.205, 10.991], [1.502, 1.166, 0.986], [13.093, 1.528, 1.999], [1.769, 6.716, 6.249], [4.208, 6.073, 6.125], [12.708, 13.079, 1.081]], "Ge": [[7.35, 0.564, 4.312], [5.941, 9.657, 5.627], [10.412, 12.38, 12.52], [5.003, 5.757, 0.741], [9.877, 11.892, 4.433], [11.536, 6.038, 4.507], [3.429, 8.818, 9.434], [6.19, 0.605, 12.056], [6.683, 7.219, 8.495], [0.157, 4.069, 13.009], [3.667, 12.285, 8.529], [4.675, 12.903, 6.308], [8.27, 10.962, 6.277], [11.69, 5.06, 7.45], [9.885, 5.358, 12.794], [8.195, 1.619, 9.331], [5.424, 2.534, 7.008], [6.007, 12.358, 0.97], [12.283, 11.209, 2.687], [8.838, 10.034, 10.299], [1.083, 4.988, 4.62], [10.848, 9.007, 11.368], [4.455, 3.411, 0.229], [4.554, 11.399, 4.32], [0.453, 7.572, 11.29], [5.116, 9.816, 11.056], [7.958, 6.694, 4.74], [10.137, 0.006, 8.89], [1.618, 9.838, 3.153]], "Se": [[12.16, 11.393, 5.051], [3.957, 1.258, 5.641], [6.725, 12.014, 3.287], [13.301, 5.564, 2.996], [10.962, 4.313, 10.918], [5.825, 1.307, 9.034], [9.858, 7.259, 3.39], [3.571, 5.804, 11.47], [7.555, 4.815, 12.836], [12.04, 10.611, 12.626], [7.145, 13.19, 6.577], [4.591, 2.498, 11.944], [1.33, 12.174, 3.786], [10.808, 4.408, 0.956], [7.258, 10.669, 13.602], [6.462, 8.235, 3.729], [8.582, 7.367, 6.985], [5.731, 11.359, 9.212], [12.445, 8.085, 9.839], [8.375, 1.77, 11.655], [3.721, 6.214, 2.738], [13.458, 9.209, 2.064], [13.412, 6.336, 13.16], [12.265, 7.186, 6.447], [9.821, 11.267, 8.409], [10.771, 4.012, 5.488], [10.124, 7.697, 13.247], [9.725, 0.434, 4.12], [0.563, 3.104, 6.032], [1.904, 8.972, 5.384], [1.49, 9.483, 12.325], [2.005, 10.53, 8.538], [11.492, 0.728, 7.214]]}}, "run_times": ["melt and quench on a learned NEP in LAMMPS, and an anneal on PET-MAD-S 1.6, 6 runs (100 atoms): 1,548 to 1,583 s each on 4 vCPUs (AMD EPYC).", "r²SCAN+rVV10 relaxation in VASP, 6 runs (100 atoms): 282 to 764 s each on 16 vCPUs (AMD EPYC, Intel Xeon).", "r²SCAN response to a field in VASP, 3 runs (100 atoms): 1,704 to 2,268 s each on 16 vCPUs (AMD EPYC).", "r²SCAN+rVV10 force constants in VASP, 3 runs (100 atoms): 320 to 693 s each on 16 vCPUs (AMD EPYC, Intel Xeon).", "r²SCAN+rVV10 elastic constants in VASP, 6 runs (100 atoms): 573 to 959 s each on 16 vCPUs (AMD EPYC, Intel Xeon).", "HSE06 levels in VASP, 4 runs (100 atoms): 119 to 212 s each on 16 vCPUs (AMD EPYC, Intel Xeon).", "r²SCAN optical spectrum in VASP, 4 runs (100 atoms): 332 to 698 s each on 16 vCPUs (AMD EPYC, Intel Xeon).", "r²SCAN response to a field in VASP, with no result: 80 s on 16 vCPUs (AMD EPYC)."]}